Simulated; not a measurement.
{"formula": "Ti2AuSn", "space_group": "P4/mmm", "property": "electric field gradients and quadrupole couplings", "method": {"name": "r²SCAN", "program": "dft", "known_error": "These runs use the DFT code's usual PAW data, as the ground state did."}, "notes": ["The gradients are for atoms at rest. Vzz is the tensor's principal value of largest size. A coupling is the size of eQVzz/h, for the isotope's tabulated quadrupole moment Q (Stone, IAEA, INDC(NDS)-0833, 2021).", "Spin–orbit coupling is left out, which can move the gradients at and beside Au and Sn. In our tests it moved some heavy elements' by next to nothing, and Bi's in Bi₂Se₃ by over half.", "The gradients are those of the magnetic state, whose order, uneven filling of the orbitals or slight distortion can give a site a gradient or an asymmetry that the structure's symmetry forbids. Where it makes a site's atoms differ, the largest is given. An NQR line leaves out the hyperfine field of that order, which would split it.", "The remaining notes are on the crystal's structure and ground state.", "r²SCAN can give a metal moments that are too large, or that the real one lacks, and can choose the wrong order."], "caution": "Some of these results are doubtful; see the notes after them.", "values": {"sites": {"Ti": {"Vzz_1e21_V_per_m2": -2.29, "asymmetry": 0.52, "isotope": "49Ti", "quadrupole_coupling_size_MHz": 13.7, "highest_NQR_line_MHz": 2.85}, "Au": {"Vzz_1e21_V_per_m2": -28.7, "asymmetry": 0.0, "Vzz_axis": "along c", "isotope": "197Au", "quadrupole_coupling_size_MHz": 380, "highest_NQR_line_MHz": 190}, "Sn": {"Vzz_1e21_V_per_m2": -16.6, "asymmetry": 0.0}}}, "structure": {"cell": {"a": 4.116, "c": 4.251}, "sites": [["Ti", "2e", 0, 0.5, 0.5], ["Au", "1a", 0, 0, 0], ["Sn", "1c", 0.5, 0.5, 0]], "relaxed_in": "r²SCAN", "starting_structure": "a calculated one from the Alexandria database"}, "ground_state": {"method": "r²SCAN", "program": "dft", "energy_above_hull_meV_per_atom": 0, "magnetic_order": "antiferromagnetic"}, "notes_on_the_results": {"notes": ["By Löwdin's projections in the DFT code, Au's d orbitals hold 9.56 electrons, and dxy + dx²−y² − (dxz + dyz)/2 − dz² is +0.02, with z along the axis of Vzz. These counts move charge from anions to cations, so they compare only between sites with like neighbours, and to about 0.03 electron. A positive imbalance makes Vzz more positive, but uneven p orbitals, which aren't counted, often outweigh it.", "The gradient at Au is less sure than the known error says. Those of linear gold(I) were 11 to 38% too small, and those of square-planar gold(III) up to 1.9 mm/s off, most of all where the measured one is near zero.", "At Ti and Sn, a coarser mesh of k-points may change the gradient by up to a quarter, or by 0.04 × 10²¹ V/m² where it is small."]}, "run_times": {"this_property": ["r²SCAN single point with electric field gradients (8 atoms, 2,700 k-points, spin-polarised): 90 s on 16 vCPUs (Intel Xeon).", "r²SCAN single point with electric field gradients on a coarser k-mesh as a check (8 atoms, 1,210 k-points, spin-polarised): 86 s on 4 vCPUs (Intel Xeon).", "r²SCAN single point (8 atoms, 576 k-points, spin-polarised): 43 s on 4 vCPUs (AMD EPYC).", "Together these used 33 vCPU-minutes."]}}